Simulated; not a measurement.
{"formula": "Ba2SbO5", "space_group": "Pnma", "property": "plasma frequency and Fermi velocity", "method": {"name": "r²SCAN", "program": "The DFT code and BoltzTraP2 26.3.1", "known_error": "In our tests on 28 metals, its plasma frequencies missed the measured ones by 13% in the median and were mostly too high, most of all in the magnets Fe and FeSn, at 1.7 and 2.6 times the measured."}, "notes": ["BoltzTraP2 interpolated the bands from 507 irreducible k-points. The sums over the Fermi surface are at 300 K, without spin–orbit coupling. The plasma frequency is Drude's, unscreened. All electrons are taken to have one mean free path λ, which isn't calculated. Correlations that make electrons heavier are left out.", "These are the figures of the magnetic order that is given, and can change much with that order.", "The remaining notes are on the crystal's structure and ground state.", "r²SCAN can give a metal moments that are too large, or that the real one lacks, and can choose the wrong order."], "caution": "The crystal's structure or ground state is in some doubt; see the notes after the results.", "structure": {"cell": {"a": 7.533, "b": 5.766, "c": 11.638}, "sites": [["Ba", "4c", 0.015, 0.25, 0.2213], ["Ba", "4c", 0.3399, 0.25, 0.9174], ["Sb", "4c", 0.3322, 0.25, 0.5617], ["O", "4a", 0, 0, 0], ["O", "4c", 0.2165, 0.25, 0.4106], ["O", "4c", 0.4773, 0.25, 0.6997], ["O", "8d", 0.175, 0.0032, 0.62]], "relaxed_in": "r²SCAN", "starting_structure": "a calculated one from the Alexandria database"}, "values": {"plasma_frequency_eV": 0.9, "rms_fermi_velocity_1e5_m_per_s": 1.01, "resistivity_times_mean_free_path_1e-16_ohm_m2": 68.5, "lowest_plasma_frequency_eV": 0.62, "highest_plasma_frequency_eV": 1.09, "resistivity_times_mean_free_path_along_best_axis_1e-16_ohm_m2": 50.9, "resistivity_times_mean_free_path_along_worst_axis_1e-16_ohm_m2": 117, "spin_polarisation_of_current_percent": -100}, "ground_state": {"method": "r²SCAN", "program": "dft", "energy_above_hull_meV_per_atom": 104, "magnetic_order": "ferromagnetic"}, "notes_on_the_results": {"notes": ["The plasma frequency is 1.09 eV along b, 0.92 along c and 0.62 along a, with a root mean square of 0.90.", "The resistivity times λ is 50.9 × 10⁻¹⁶ Ω m² along b, 64.1 along c and 117 along a, with a harmonic mean of 68.5.", "The mean plasma frequency is 0.00 eV for the majority spin and 0.90 eV for the minority spin, which add in squares. In these sums the two spins have 0.00 and 0.47 states per eV and atom. With one relaxation time, the current's spin polarisation is 100%, in favour of the minority spin.", "The remaining notes are on the crystal's structure and ground state.", "The ground state's Fermi level lies about 0.5 eV below a gap of about 3.4 eV, with 4 holes between them for every 32 atoms. The crystal's carriers and moments are those of holes in its anions' p bands. A functional without exact exchange spreads such holes too far, and so can a hybrid on the same symmetric structure. A real crystal would probably trap them, on single anions or in bonds between two, and not be a magnetic metal."]}, "run_times": {"this_property": ["r²SCAN single point with band energies, 8 runs (32 atoms, 180 k-points, spin-polarised): from 51 s (bands at 36 k-points) to 2.8 min (bands at 320 k-points) on 16 vCPUs (AMD EPYC), summing to 16 min.", "BoltzTraP2, band interpolation and Boltzmann transport, 4 runs (32 atoms, 18 bands): from 4 s (36 irreducible k-points) to 6 s (507 irreducible k-points) on 4 vCPUs (AMD EPYC), summing to 18 s.", "Together these used 4.2 vCPU-hours."]}}